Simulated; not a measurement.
{"formula": "Rb3K2IrO6", "space_group": "C2/m", "property": "relaxed structure and formation energy", "method": {"name": "r²SCAN", "program": "Our DFT code, and our DFT code for spin–orbit coupling, in r²SCAN's locally collinear form", "known_error": "On oxides and halides in our tests, it missed measured formation enthalpies by 0.07 eV per atom and volumes by 1% on average. Its competing phases and elements may have used any of our builds. Put on one zero, their energies agreed within 0.13 meV per atom in nine of ten, but about one magnetic run in fifty ended in another state."}, "notes": ["A learned potential took the relaxation's first steps, and DFT finished it. No distortion of lower symmetry was looked for, except any that an order of spins or orbitals brings, so the crystal may be unstable against one.", "The hull is built from a list of measured and predicted phases of these elements, in the same method. Most of those were relaxed by a learned potential and then loosely by DFT, which in a few left the potential's cell as it was.", "In our tests the cohesive energies of 22 transition metals missed by 0.4 eV per atom on average, and a compound carries its elements' errors in proportion.", "The states at the Fermi level are averaged over about 0.1 eV.", "A label such as Rb1 counts that element's sites, in the structure's order.", "The formation energy is relative to bcc Rb, bcc K, fcc Ir and O₂ molecules.", "Our list of phases has no other structure of this formula, so none was compared.", "Without a U, r²SCAN can turn an insulating oxide or halide with moments into a metal.", "The magnetic orders were compared without spin–orbit coupling, which is strong on Ir, and can change which is lowest.", "r²SCAN can give a metal moments that are too large, or that the real one lacks, and can choose the wrong order."], "caution": "Some of these results are doubtful; see the notes after them.", "values": {"formation_energy_eV_per_atom": -1.313, "energy_above_hull_meV_per_atom": 0, "cohesive_energy_eV_per_atom": 3.66, "band_gap_eV": 0.0, "states_at_fermi_level_per_eV_per_atom": 0.59, "unenhanced_sommerfeld_coefficient_mJ_per_K2_per_mol_of_atoms": 1.4, "density_g_per_cm3": 4.85, "volume_Å3_per_atom": 17.77, "magnetic_order": "ferromagnetic", "kind_of_order_is_decided_in_this_method": true, "net_moment_μB_per_formula_unit": 2.0, "formation_energy_with_spin_orbit_eV_per_atom": -1.324, "band_gap_with_spin_orbit_eV": 0.0, "states_at_fermi_level_with_spin_orbit_per_eV_per_atom": 0.27, "dimensions_of_bonding": 3, "is_polar": false, "nearest_neighbours_Å": {"Ir–O": 1.92, "K–O": 2.68, "Rb–O": 2.7}, "neighbours": {"Rb1": "6 O (4 at 2.70 and 2 at 3.32 Å)", "Rb2": "6 O (2 at 2.72, 2 at 2.74 and 2 at 3.24 Å)", "K": "6 O (2 at 2.68, 2 at 2.69 and 2 at 2.70 Å)", "Ir": "6 O (4 at 1.92 and 2 at 1.94 Å) [IrO₆ octahedron]", "O1": "1 Ir at 1.94 Å, 2 K at 2.69 Å and 3 Rb (2 at 2.72 and 1 at 3.32 Å)", "O2": "1 Ir at 1.92 Å, 2 K at 2.68 and 2.70 Å and 3 Rb (1 at 2.70, 1 at 2.74 and 1 at 3.24 Å)"}, "shortest_distances_of_other_pairs_Å": {"Rb–Rb": 3.6, "K–K": 3.65, "K–Ir": 3.67, "Rb–K": 3.67, "Rb–Ir": 3.69}, "lowest_mixture_of_other_formulas": [{"formula": "K5IrO6", "space_group": "C2/m", "share_of_atoms": 0.4, "formation_energy_eV_per_atom": -1.35, "structure_is_from": "Alexandria"}, {"formula": "Rb3IrO4", "space_group": "I4/mmm", "share_of_atoms": 0.4, "formation_energy_eV_per_atom": -1.363, "structure_is_from": "Alexandria"}, {"formula": "Rb2O2", "space_group": "Immm", "share_of_atoms": 0.2, "formation_energy_eV_per_atom": -1.125, "structure_is_from": "the Materials Project"}], "energy_above_that_mixture_meV_per_atom": -3}, "structure": {"cell": {"a": 6.421, "b": 10.982, "c": 6.429, "beta": 109.86}, "sites": [["Rb", "2a", 0, 0, 0], ["Rb", "4g", 0, 0.3278, 0], ["K", "4h", 0, 0.166, 0.5], ["Ir", "2d", 0, 0.5, 0.5], ["O", "4i", 0.3178, 0, 0.6859], ["O", "8j", 0.1853, 0.3764, 0.6827]], "relaxed_in": "r²SCAN", "before_relaxation": {"source": "a calculated one from the Alexandria database", "space_group": "C2/m", "cell": {"a": 6.526, "b": 11.214, "c": 6.52, "beta": 109.8}, "sites": [["Rb", "2a", 0, 0, 0], ["Rb", "4g", 0, 0.3323, 0], ["K", "4h", 0, 0.1666, 0.5], ["Ir", "2d", 0, 0.5, 0.5], ["O", "4i", 0.317, 0, 0.6838], ["O", "8j", 0.1847, 0.3767, 0.6841]]}}, "notes_on_the_results": {"notes": ["The values with spin–orbit coupling rest on a further run, with no atom moved and the spins started along c. All the others leave it out. In our tests on six compounds, our DFT code and VASP differed by 0.01 eV per atom on average in the coupling's effect on the formation energy. The states vary steeply with energy near the Fermi level, so their average can be far from the density at that level itself.", "The relaxed crystal is itself among the listed phases, one from Alexandria.", "Spin–orbit coupling's change in the states at the Fermi level is so large that it may come from a sharp peak in the density of states, and is then unreliable.", "The spins' common axis was held where it started, and another may be lower in energy.", "With spin–orbit coupling, Ir's spin density can point many ways within each atom, and r²SCAN has no unique form for that. The run with it takes the locally collinear form, which follows the spin's direction at each point. The gap and Ir's spin can depend strongly on that choice, and on the code. The projected form, which is our DFT code's default and takes only the spin along one axis, tends to give narrower gaps, and the multicollinear form wider ones. None is known to be the most accurate. We haven't tested this form's energies or densities of states against another code."]}, "run_times": {"relaxation_and_ground_state": ["The learned potential PET-MAD, first guess at the structure, which DFT may not use (12 atoms): 11 s on 4 vCPUs (AMD EPYC).", "Our DFT code, r²SCAN single point, 6 runs (12 atoms): from 12 s (100 k-points, light settings) to 46 s (96 k-points, spin-polarised, light settings) on 4 vCPUs, summing to 2.0 min.", "Our DFT code, r²SCAN single point, 13 runs (spin-polarised): from 8 s (12 atoms, 128 k-points, light settings) to 2.5 min (48 atoms, 128 k-points) on 16 vCPUs, summing to 9.5 min.", "Our DFT code, r²SCAN relaxation, 4 runs (spin-polarised): from 16 s (12 atoms, 192 k-points, 5 steps) to 1.9 min (48 atoms, 50 k-points, 4 steps) on 16 vCPUs (AMD EPYC), summing to 3.7 min.", "Our DFT code, r²SCAN single point with band energies, 2 runs (12 atoms, 8×8×8 k-mesh, spin-polarised): 22 s (bands at 30 k-points) and 29 s (bands at 302 k-points) on 16 vCPUs (AMD EPYC).", "Our DFT code, r²SCAN single point (12 atoms, 100 k-points, with the density of states on a finer mesh, spin-polarised): 2.4 min on 4 vCPUs (Intel Xeon).", "Our DFT code, r²SCAN+SOC single point (12 atoms, 100 k-points, with the density of states on a finer mesh): 7.6 min on 4 vCPUs (Intel Xeon).", "Together these used 4.6 vCPU-hours."]}}